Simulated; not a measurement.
{"formula": "Cu3Ti4O12", "space_group": "Im-3", "property": "band gap", "method": {"name": "HSE06, without phonons or spin–orbit coupling", "program": "dft", "known_error": "In our tests HSE06 and r²SCAN disagreed on which magnets are half-metals, as on Co₂MnSi and Co₂FeSi, and we have no test of one spin's gap against measurement."}, "notes": ["HSE06 exaggerates a metal's splitting of the spins, and can make a half-metal of one that really has no such gap, or no moments.", "The calculation keeps the crystal's symmetry, so it could miss a gap that needs orbitals or charges to order, or atoms to pair.", "The remaining notes are on the crystal's structure and ground state.", "Without a U, r²SCAN can turn an insulating oxide or halide with moments into a metal.", "r²SCAN can give a metal moments that are too large, or that the real one lacks, and can choose the wrong order."], "caution": "The crystal's structure or ground state is in some doubt; see the notes after the results.", "values": {"band_gap_eV": 0.0, "gap_of_one_spin_eV": 2.61}, "structure": {"cell": {"a": 7.312}, "sites": [["Cu", "6b", 0, 0.5, 0.5], ["Ti", "8c", 0.25, 0.25, 0.25], ["O", "24g", 0, 0.177, 0.3163]], "relaxed_in": "r²SCAN", "starting_structure": "a calculated one from the Materials Project"}, "ground_state": {"method": "r²SCAN", "program": "dft", "energy_above_hull_meV_per_atom": 62, "band_gap_eV": 0.0, "magnetic_order": "ferromagnetic", "kind_of_order_is_decided_in_this_method": false}, "notes_on_the_results": {"notes": ["It is a half-metal in HSE06: the minority spin has a gap of 2.61 eV, with the Fermi level about 1.5 eV above the gap's lower edge.", "In r²SCAN it isn't a half-metal.", "The remaining notes are on the crystal's structure and ground state.", "The magnetic order is undecided, since the lowest states are too close to rank with confidence."]}, "run_times": {"this_property": ["HSE06 single point with band energies, 2 runs (19 atoms, 5×5×5 k-mesh, bands at 6 k-points, spin-polarised): 5.5 to 8.3 min each on 16 vCPUs (AMD EPYC).", "PBEsol+U single point, 2 runs (19 atoms, 3×3×3 k-mesh, spin-polarised): 5 s each on 4 vCPUs (AMD EPYC).", "PBEsol+U search for the lowest filling of the orbitals (19 atoms, 3×3×3 k-mesh, spin-polarised, light settings): 24 s on 4 vCPUs (AMD EPYC).", "Together these used 3.7 vCPU-hours."]}}